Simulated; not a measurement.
{"formula": "NbN", "space_group": "Fm-3m", "property": "dilute substitutional solute", "of": {"solute": "F", "on_the_site_of": "N"}, "method": {"name": "r²SCAN supercell, relaxed in a fixed cell and corrected for its strain", "program": "dft", "known_error": "In pure non-magnetic metals, plain r²SCAN missed 22 measured heats of solution by 0.13 eV on average and up to 0.5, 32 changes of volume by 0.6 Å³ and up to 3.8, with transition metals' the worst, and 18 bindings with a vacancy by 0.07 eV and up to 0.2, and all three heats at saturation were 0.3 to 0.7 eV too high; no compound was checked."}, "notes": ["One atom of F took the place of one of N in a supercell of 54 atoms that repeats every 9.4 Å, and the atoms were relaxed in the fixed cell.", "No site between the atoms was calculated. Each relaxation kept its starting symmetry, so a lower form with less would have been missed. Zero-point motion and the entropy of vibrations are left out.", "The remaining notes are on the crystal's structure and ground state.", "A real form can lie above another if it is made at high pressure or temperature. DFT can also misrank two forms, as r²SCAN puts rutile above anatase, and hcp Co above bcc."], "caution": "Some of these results are doubtful; see the notes after them.", "structure": {"cell": {"a": 4.411}, "sites": [["Nb", "4a", 0, 0, 0], ["N", "4b", 0.5, 0.5, 0.5]], "relaxed_in": "r²SCAN", "starting_structure": "a measured one from the Crystallography Open Database"}, "values": {"replaces": "N", "heat_of_solution_from_its_element_eV": -2.55, "chemical_potential_of_the_replaced_atom_for_that_heat_from_its_element_eV": -1.78, "heat_of_solution_at_saturation_eV": 1.4, "change_of_volume_Å3_per_solute_atom": 7.5, "strongest_binding_with_a_neighbouring_vacancy_that_is_not_rare_at_that_chemical_potential_eV": null}, "ground_state": {"method": "r²SCAN", "program": "dft", "energy_above_hull_meV_per_atom": 231, "magnetic_order": "none"}, "notes_on_the_results": {"notes": ["With a vacancy of N at 3.12 Å, a check fails. The crystal itself has a lower form, into which the defect lets it relax. With the atom put back, the supercell of 54 atoms relaxes to 26 meV per atom under the crystal, or 1.38 eV in all. There Nb has moved furthest, by 0.24 Å, and to within 0.1 Å the space group is Imm2. The electrons or holes that it frees crowd the bands of so small a supercell, which can make its energy far too high. So any figure below for the binding energy is only as calculated, and doesn't count as a value.", "Its heat of solution on N is −2.55 eV, counted from F₂ molecules, so dissolving it gives off heat. That is for the growth of the host that favours the solute most, with a chemical potential, counted from the element at 0 K, of −1.78 eV for N, in equilibrium with solid Nb₂N from the Materials Project. At saturation the heat on N is 1.40 eV, with chemical potentials, counted from the elements at 0 K, of −3.96 eV for F and −1.78 eV for N, in equilibrium with solid Nb₂N from the Materials Project and solid Nb₂F₅ from the Materials Project. The higher that is, the less dissolves there. The other elements' sites weren't calculated, and may be cheaper. The host lies 128 meV per atom above its competing phases, which set the chemical potentials. Its own atoms' are on average that much higher, and one element's may be several times that, which would shift the heats.", "Relaxing moves the nearest atoms: 6 Nb by 0.29 Å outwards on average. By the cell's stress and the host's bulk modulus, each atom of F would swell the crystal by 7.5 Å³, or 70% of a mean atom's volume. For the fixed cell's strain, 0.06 eV has been taken off its energy there. For so large a misfit, larger cells changed the heats by up to 0.2 eV in our tests. No moment was put on the solute.", "Its binding energy with a vacancy of N at 3.12 Å is −0.91 eV, so they repel. There the F, which is on N, moves 0.11 Å away from the empty site. With other neighbours it is −0.38 eV for Nb at 2.21 Å. Each is counted from the solute and the vacancy in cells of their own, with every cell corrected for its strain. A lone vacancy takes −1.14 eV on N and −0.74 eV on Nb, in the growth for which the heat of solution is given. A kind that takes over 0.3 eV more than the cheapest is rare, and its binding doesn't count.", "With a vacancy of Nb at 2.21 Å, a check fails. The crystal itself has a lower form, into which the defect lets it relax. With the atom put back, the supercell of 54 atoms relaxes to 21 meV per atom under the crystal, or 1.16 eV in all. There N has moved furthest, by 0.24 Å, and to within 0.1 Å the space group is I4mm. The electrons or holes that it frees crowd the bands of so small a supercell, which can make its energy far too high. That bears on no value, but does on any figure above for that site or pair.", "The remaining notes are on the crystal's structure and ground state.", "The crystal lies 231 meV per atom above another structure of this formula, one built by analogy with a form of TaN, in space group P-62m.", "Another structure of this formula, one from the Materials Project in space group P-6m2, lies 225 meV per atom below the crystal."]}, "run_times": {"this_property": ["Choice of a supercell: 3 s on 16 vCPUs (AMD EPYC).", "r²SCAN single point, 5 runs: from 5 s (2 atoms, 18×18×18 k-mesh) to 57 s (53 atoms, 6×6×6 k-mesh) on 4 vCPUs, summing to 1.8 min.", "r²SCAN single point, 10 runs: from 15 s (54 atoms, 3×3×3 k-mesh, spin-polarised) to 81 s (54 atoms, 6×6×6 k-mesh) on 16 vCPUs (AMD EPYC), summing to 6.8 min.", "r²SCAN relaxation in a fixed cell, 8 runs (3×3×3 k-mesh): from 16 s (54 atoms, 6 steps) to 75 s (54 atoms, 11 steps) on 16 vCPUs, summing to 4.7 min.", "r²SCAN relaxation in a fixed cell (53 atoms, 3×3×3 k-mesh, 8 steps): 3 s on one H100 GPU.", "r²SCAN relaxation in a fixed cell (54 atoms, 3×3×3 k-mesh, 4 steps): 23 s on 4 vCPUs (AMD EPYC 9R45).", "Together these used 3.2 vCPU-hours and 3 s of an H100.", "Its runs, timed or not, include those on the perfect crystal, but not any shared ones behind its elements' energies and its competing phases."]}}